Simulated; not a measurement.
{"formula": "GaPH4Cl4", "space_group": "I4_1/a", "property": "relaxed structure and formation energy", "method": {"name": "r²SCAN+rVV10", "program": "dft", "known_error": "On molecular and organic crystals with hydrogen in our tests, none with a Hubbard U, it put 14 formation energies 0.1 eV per atom below their measured enthalpies, and made volumes 5% too small, on average. Its competing phases and elements may have used any of our builds. Put on one zero, their energies agreed within 0.13 meV per atom in nine of ten, but about one magnetic run in fifty ended in another state."}, "notes": ["The hull is built from a list of measured and predicted phases of these elements, in the same method. Most of those were relaxed by a learned potential and then loosely by DFT, which in a few left the potential's cell as it was.", "The formation energy leaves out zero-point energy, which matters with so much hydrogen.", "The cohesive energy is relative to free atoms, and not to free molecules.", "In a crystal of molecules, the gap in r²SCAN+rVV10 was typically 35 to 45% narrower than by G₀W₀ in our tests."], "caution": "Some of these results are doubtful; see the notes after them.", "values": {"formation_energy_eV_per_atom": -0.784, "energy_above_hull_meV_per_atom": 9, "cohesive_energy_eV_per_atom": 2.9, "band_gap_eV": 4.98, "gap_is_direct": false, "least_direct_gap_eV": 5.02, "density_g_per_cm3": 2.07, "volume_Å3_per_atom": 19.78, "magnetic_order": "none", "dimensions_of_bonding": 0, "is_polar": false, "nearest_neighbours_Å": {"P–H": 1.39, "Ga–Cl": 2.18}, "neighbours": {"Ga": "4 Cl at 2.18 Å [GaCl₄ tetrahedron]", "P": "4 H at 1.39 Å", "H": "1 P at 1.39 Å", "Cl": "1 Ga at 2.18 Å"}, "lowest_mixture_of_other_formulas": [{"formula": "PH4Cl", "space_group": "P4/nmm", "share_of_atoms": 0.6, "formation_energy_eV_per_atom": -0.321, "structure_is_by_analogy": true}, {"formula": "GaCl3", "space_group": "P2_1/c", "share_of_atoms": 0.4, "formation_energy_eV_per_atom": -1.366, "structure_is_by_analogy": true}], "energy_above_that_mixture_meV_per_atom": -45}, "structure": {"origin_choice": 2, "cell": {"a": 6.533, "c": 18.541}, "sites": [["Ga", "4a", 0, 0.25, 0.125], ["P", "4b", 0, 0.25, 0.625], ["H", "16f", 0.0981, 0.1072, 0.6689], ["Cl", "16f", 0.1177, 0.4929, 0.1946]], "relaxed_in": "r²SCAN+rVV10", "before_relaxation": {"source": "a calculated one, made by putting other elements into a structure from the Materials Project or the Crystallography Open Database and relaxing it with the learned potential PET-OMat", "space_group": "I4_1/a", "origin_choice": 2, "cell": {"a": 7.446, "c": 16.721}, "sites": [["Ga", "4a", 0, 0.25, 0.125], ["P", "4b", 0, 0.25, 0.625], ["H", "16f", 0.0576, 0.1074, 0.6744], ["Cl", "16f", 0.1345, 0.4584, 0.1977]]}}, "notes_on_the_results": {"notes": ["DFT reaches this structure both by itself and after a learned potential has taken the relaxation's first steps. No distortion of lower symmetry was looked for, except any that an order of spins or orbitals brings, so the crystal may be unstable against one.", "The crystal's relaxation moved far from the starting structure.", "The strongest bonds, judged by their lengths, form separate GaCl₄ and PH₄ groups, and the shortest contact between those is H–Cl at 2.64 Å. Between atoms other than H it is P–Cl at 3.27 Å.", "The formation energy is relative to α-Ga, black P (measured enthalpies usually start from red P or else from white P, which lies higher), H₂ molecules and Cl₂ molecules.", "The crystal lies 9 meV per atom above another structure of this formula, one from our own calculations in space group P2_1/m. That structure has a formation energy of −0.793 eV per atom and 18.4 Å³ per atom, and is listed with 20 atoms in its primitive cell. On its own mesh of k-points, that structure's gap is 5.0 eV in r²SCAN+rVV10.", "The GaCl₃ in the mixture lies 5 meV per atom below a measured form, which is in space group C2/m (COD 8103997).", "No moments survive from a start with parallel spins.", "The band gap is indirect, from the zone-boundary point k = (0, 0, 1) to Γ. The least direct gap lies at Γ. Here k is in the reciprocal axes of the conventional cell."]}, "run_times": {"relaxation_and_ground_state": ["r²SCAN+rVV10 single point (20 atoms, 32 k-points, spin-polarised): 11 s on 16 vCPUs (Intel Xeon).", "r²SCAN+rVV10 single point (20 atoms, 3×3×3 k-mesh, spin-polarised): 18 s on 4 vCPUs (Intel Xeon).", "r²SCAN+rVV10 relaxation, 4 runs (20 atoms): from 6 s (3×3×3 k-mesh, 5 steps) to 21 s (32 k-points, 7 steps) on 16 vCPUs (Intel Xeon), summing to 58 s.", "r²SCAN+rVV10 single point with band energies, 2 runs (20 atoms, 32 k-points): 7 s (bands at 12 k-points) and 11 s (bands at 49 k-points) on 16 vCPUs (Intel Xeon).", "Together these used 24 vCPU-minutes."]}}